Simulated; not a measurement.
{"formula": "LiCoAlF6", "space_group": "P4_2nm", "property": "effective masses", "method": {"name": "r²SCAN+U without spin–orbit coupling or phonons, as the bare bands' conductivity masses, averaged over each edge's carriers at 300 K", "program": "The DFT code and BoltzTraP2 26.3.1"}, "notes": ["A carrier's mass is the harmonic mean over directions.", "The distance to the next band is the least at one k-point, among the states within 0.1 eV of the edge.", "The masses are averaged over magnetic domains.", "The moments are held in their order, which a real crystal may have lost at 300 K. Another order, even of nearly the same energy, can halve or double a heavy mass.", "Values are capped at 50 mₑ. A heavier mass is only rough, and the interpolation's noise can make it far too light.", "These masses can depend strongly on the U, and with the same U two codes differed by a quarter in one of our tests. Real carriers in such a crystal may hop as small polarons, which are left out.", "The remaining notes are on the crystal's structure and ground state.", "In our tests on five chlorides and bromides, the gap in r²SCAN with a U was up to 1.5 eV too narrow. We have tested no fluoride, whose gap may be several eV too narrow.", "r²SCAN+U can choose the wrong magnetic order, or give one to a crystal that really has none."], "caution": "Some of these results are doubtful; see the notes after them.", "values": {"electron_mass_mₑ": "over 50", "electron_masses_by_direction_mₑ": {"in the ab plane": "over 50", "along c": "over 50"}, "electron_density_of_states_mass_mₑ": 46, "effective_density_of_conduction_states_at_300_K_per_cm3": 7.9e+21, "distance_to_the_next_conduction_band_of_its_spin_eV": 0.0, "hole_mass_mₑ": "over 50", "hole_masses_by_direction_mₑ": {"in the ab plane": "over 50", "along c": "over 50"}, "hole_density_of_states_mass_mₑ": 34, "effective_density_of_valence_states_at_300_K_per_cm3": 4.9e+21, "distance_to_the_next_valence_band_of_its_spin_eV": 0.0}, "structure": {"cell": {"a": 4.562, "c": 8.894}, "sites": [["Li", "2a", 0, 0, 0], ["Co", "2a", 0, 0, 0.3288], ["Al", "2a", 0, 0, 0.6647], ["F", "4c", 0.1905, 0.1905, 0.5146], ["F", "4c", 0.1877, 0.1877, 0.8169], ["F", "4c", 0.2185, 0.2185, 0.1626]], "relaxed_in": "r²SCAN+U (U = 2.3 eV on Co)", "starting_structure": "a guess, made by putting other elements into a known structure and scaling its cell"}, "ground_state": {"method": "r²SCAN+U", "program": "dft", "energy_above_hull_meV_per_atom": 0, "magnetic_order": "antiferromagnetic", "kind_of_order_is_decided_in_this_method": false}, "notes_on_the_results": {"notes": ["Electrons: 1200 mₑ in the ab plane and 410 along c, with a harmonic mean of 740. Their density-of-states mass, with all bands and valleys, is 46.3 mₑ. At the edge's own wavevector, the next band of its spin lies 0.01 eV higher. Among the states within 0.1 eV of the edge, that vertical distance falls to zero.", "Holes: 74 mₑ in the ab plane and 1900 along c, with a harmonic mean of 110. Their density-of-states mass, with all bands and valleys, is 33.6 mₑ. At the edge's own wavevector, the next band of its spin lies 0.01 eV lower. Among the states within 0.1 eV of the edge, that vertical distance falls to zero.", "The magnetic cell is twice as large as the crystal's primitive cell. That folds the bands, so the next band can be the same one, brought from another wavevector.", "The interpolation failed our checks on a uniform k-mesh of 160 points, so these masses are from one of 400, with any finer points near the band edges.", "A check of the slopes at some points suggests that the interpolation makes the electrons about 12% too heavy.", "The remaining notes are on the crystal's structure and ground state.", "The magnetic order is undecided, since the lowest states are too close to rank with confidence."], "on_the_method": {"known_error": "We have no test on magnets or on bands as narrow as its electrons' and holes', whose masses depend strongly on the functional and the U, and whose real carriers often hop as small polarons."}}, "run_times": {"this_property": ["r²SCAN+U single point with band energies, 10 runs (36 atoms, 96 k-points, spin-polarised): from 29 s (bands at 1 k-point) to 5.8 min (bands at 320 k-points) on 16 vCPUs, summing to 22 min.", "BoltzTraP2, band interpolation and Boltzmann transport, 2 runs (36 atoms, 12 bands): 4 s (53 irreducible k-points) and 5 s (123 irreducible k-points) on 4 vCPUs.", "Together these used 5.9 vCPU-hours."]}}